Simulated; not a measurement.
{"formula": "Ca3Co2Si4O14", "space_group": "C2/c", "property": "orbital make-up of the electronic states", "method": {"name": "r²SCAN+U (U = 2.3 eV on Co), with Löwdin's projections of the states", "program": "our DFT code", "known_error": "In our tests on eleven compounds of Cr to Ni, VASP's U, which acts on other orbitals than our DFT code's, gave the d states 1 to 9 points more of the valence edge, in one made the lowest empty state another band's, and moved the d states' centre up by up to 0.4 eV and the anion's p down by up to 0.6 in the five where those were compared, while another choice of orbitals often changes a share by 10 to 60% of itself."}, "notes": ["Our DFT code projects the states on free atoms' orbitals, made orthogonal by Löwdin's method, and our own script averages over energy, so counts and shares are approximate.", "A shell's centre is the mean energy of the middle 80% of its filled states, over all its element's atoms, and its marks are the means around their 10% and 90% points. Its count includes its share of the bonds, so a formally empty shell has one too.", "What a shell has below the lowest energy that is counted, as in the 2s bands of N, O and F, is left out, so its count can be short.", "Energies are from the valence-band top, and states are counted down to −12 eV. A shell may have gaps between its marks, so its centre is a mean and needn't be a level. Weight in a distant band can pull a mark far out, and the centre too.", "The U lowers the filled states of the shell that it acts on and raises the empty ones, so these figures depend on its size.", "The shares of the highest filled and the lowest empty state are means over any states that are degenerate with them. Those within 0.3 eV can differ, since a flatter band nearby can outweigh that state.", "The rest of the states lies in shells that aren't named, such as most elements' outer s, or in no orbital, as between the atoms. Most metals' empty p shells aren't projected on, so their neighbours' counts and shares take in part of that weight.", "The empty d shell of Ca is projected on for the shares, and not for the counts.", "The d shell of Ca is wide enough to take in part of the neighbours' states, so its weight in the filled states can be too high.", "The remaining notes are on the crystal's structure and ground state.", "In our tests on oxides, the gap in r²SCAN with a U missed measured ones by 0.5 eV on average, and was about as often too wide as too narrow.", "r²SCAN+U can choose the wrong magnetic order, or give one to a crystal that really has none."], "caution": "The crystal's structure or ground state is in some doubt; see the notes after the results.", "values": {"filled_shells": {"Co 3d": {"electrons_per_atom": 6.9, "centre_eV": -3.94, "lower_mark_eV": -6.7, "upper_mark_eV": -0.9}, "Si 3p": {"electrons_per_atom": 0.9, "centre_eV": -5.36, "lower_mark_eV": -7.7, "upper_mark_eV": -2.8}, "O 2p": {"electrons_per_atom": 5.2, "centre_eV": -3.49, "lower_mark_eV": -6.6, "upper_mark_eV": -1.4}}, "shares_within_0.3_eV_of_the_valence_band_top_percent": {"O 2p": 69, "Co 3d": 23, "Ca 3d": 2, "Si 3p": 1, "the rest": 5}, "shares_within_0.3_eV_of_the_conduction_band_bottom_percent": {"Co 3d": 58, "O 2p": 36, "Ca 3d": 1, "Si 3p": 1, "the rest": 3}, "shares_of_the_highest_filled_state_percent": {"O 2p": 71, "Co 3d": 23, "Ca 3d": 2, "Si 3p": 1, "the rest": 4}, "shares_of_the_lowest_empty_state_percent": {"Co 3d": 88, "O 2p": 10, "Ca 3d": 1, "the rest": 1}, "other_spins_edge_below_the_valence_band_top_eV": 0.32, "other_spins_edge_above_the_conduction_band_bottom_eV": 0.14, "top_and_bottom_have_opposite_spins": true}, "structure": {"cell": {"a": 16.82, "b": 7.617, "c": 9.99, "beta": 122.81}, "sites": [["Ca", "4e", 0, 0.3447, 0.25], ["Ca", "8f", 0.1973, 0.031, 0.4598], ["Co", "4a", 0, 0, 0], ["Co", "4e", 0, 0.7899, 0.25], ["Si", "8f", 0.1259, 0.3348, 0.6462], ["Si", "8f", 0.1761, 0.292, 0.1561], ["O", "8f", 0.0518, 0.3988, 0.6903], ["O", "8f", 0.0644, 0.0367, 0.7175], ["O", "8f", 0.086, 0.2032, 0.4968], ["O", "8f", 0.1029, 0.164, 0.0155], ["O", "8f", 0.1654, 0.4962, 0.0926], ["O", "8f", 0.1805, 0.2903, 0.32], ["O", "8f", 0.2203, 0.2651, 0.8157]], "relaxed_in": "r²SCAN+U (U = 2.3 eV on Co)", "starting_structure": "a calculated one from the Materials Project"}, "ground_state": {"method": "r²SCAN+U", "program": "our DFT code", "energy_above_hull_meV_per_atom": 41, "magnetic_order": "ferromagnetic", "kind_of_order_is_decided_in_this_method": false}, "notes_on_the_results": {"notes": ["The remaining notes are on the crystal's structure and ground state.", "The magnetic order is undecided, since the lowest states are too close to rank with confidence.", "The electrons with a U may settle in several states, and this is the lowest that a search found in this cell."]}, "run_times": {"this_property": ["Our DFT code, r²SCAN+U single point with density of states, 2 runs (46 atoms, 4×4×4 k-mesh, 9×9×9 k-mesh for the density of states, spin-polarised): 8.2 to 14 min each on 16 vCPUs (AMD EPYC).", "Of these, the runs added for the analysis of the shells (methods run: r²SCAN+U) used 3.6 vCPU-hours.", "Of these, the runs added for the analysis of the band edges (methods run: r²SCAN+U) used 2.2 vCPU-hours.", "A calculation may also rest on runs that weren't added for it."]}}